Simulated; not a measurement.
{"formula": "Cs2KAlF6", "space_group": "Fm-3m", "property": "relaxed structure and formation energy", "method": {"name": "r²SCAN", "program": "dft", "known_error": "On oxides and halides in our tests, it missed measured formation enthalpies by 0.07 eV per atom and volumes by 1% on average. Its competing phases and elements may have used any of our builds. Put on one zero, their energies agreed within 0.13 meV per atom in nine of ten, but about one magnetic run in fifty ended in another state."}, "notes": ["A learned potential took the relaxation's first steps, and DFT finished it. No distortion of lower symmetry was looked for, except any that an order of spins or orbitals brings, so the crystal may be unstable against one.", "The hull is built from a list of measured and predicted phases of these elements, in the same method. Most of those were relaxed by a learned potential and then loosely by DFT, which in a few left the potential's cell as it was.", "The formation energy is relative to bcc Cs, bcc K, fcc Al and F₂ molecules.", "Our list of phases has no other structure of this formula, so none was compared.", "The relaxed crystal is itself among the listed phases, one from the Materials Project.", "The gap of a halide in r²SCAN is typically 25 to 35% too narrow, by our tests."], "values": {"formation_energy_eV_per_atom": -3.459, "energy_above_hull_meV_per_atom": 0, "cohesive_energy_eV_per_atom": 4.57, "band_gap_eV": 7.97, "gap_is_direct": true, "least_direct_gap_eV": 7.97, "density_g_per_cm3": 4.25, "volume_Å3_per_atom": 17.41, "magnetic_order": "none", "dimensions_of_bonding": 3, "is_polar": false, "nearest_neighbours_Å": {"Al–F": 1.83, "K–F": 2.61, "Cs–F": 3.16}, "neighbours": {"Cs": "12 F at 3.16 Å [distorted CsF₁₂ cuboctahedron]", "K": "6 F at 2.61 Å [KF₆ octahedron]", "Al": "6 F at 1.83 Å [AlF₆ octahedron]", "F": "1 Al at 1.83 Å, 1 K at 2.61 Å and 4 Cs at 3.16 Å"}, "shortest_distances_of_other_pairs_Å": {"Cs–K": 3.84, "Cs–Al": 3.84}, "lowest_mixture_of_other_formulas": [{"formula": "Cs3AlF6", "space_group": "I4/m", "share_of_atoms": 0.667, "formation_energy_eV_per_atom": -3.418, "structure_is_by_analogy": true}, {"formula": "K3AlF6", "space_group": "I4/m", "share_of_atoms": 0.333, "formation_energy_eV_per_atom": -3.439, "structure_is_from": "the Materials Project"}], "energy_above_that_mixture_meV_per_atom": -34}, "structure": {"cell": {"a": 8.865}, "sites": [["Cs", "8c", 0.25, 0.25, 0.25], ["K", "4a", 0, 0, 0], ["Al", "4b", 0.5, 0.5, 0.5], ["F", "24e", 0.294, 0, 0]], "relaxed_in": "r²SCAN", "before_relaxation": {"source": "a calculated one from the Materials Project", "space_group": "Fm-3m", "cell": {"a": 9.043}, "sites": [["Cs", "8c", 0.25, 0.25, 0.25], ["K", "4a", 0, 0, 0], ["Al", "4b", 0.5, 0.5, 0.5], ["F", "24e", 0.295, 0, 0]]}}, "notes_on_the_results": {"notes": ["No moments survive from a start with parallel spins.", "The band gap is direct, at Γ."]}, "run_times": {"relaxation_and_ground_state": ["r²SCAN single point, 2 runs (10 atoms): 5 s (6×6×6 k-mesh) and 6 s (4×4×4 k-mesh, spin-polarised) on 4 vCPUs (AMD EPYC).", "r²SCAN relaxation (10 atoms, 4×4×4 k-mesh, 3 steps): 6 s on 4 vCPUs (AMD EPYC).", "r²SCAN single point with band energies, 2 runs (10 atoms, 4×4×4 k-mesh): 5 s (bands at 2 k-points) and 6 s (bands at 32 k-points) on 4 vCPUs (AMD EPYC).", "Together these used 1.9 vCPU-minutes."]}}